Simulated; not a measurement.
{"formula": "Ca6In2O", "space_group": "Fm-3m", "property": "surface energy and work function", "of": {"face": "(1 1 0)", "terminations": ["2 Ca, with 2 Ca at 0.13 Å beneath it as cut", "Ca2In2O, with 2 Ca at 1.69 Å beneath it as cut"]}, "method": {"name": "r²SCAN on a slab", "program": "dft", "known_error": "In our r²SCAN tests on four faces of Fe and Ni, work functions were 0.25 to 1.0 eV too low, and Fe's mean surface energy matched measurement; other magnets' are untested."}, "notes": ["The slab was started in the crystal's magnetic order, and no other was tried at the face.", "The surface stress is rough: in our test on one face of a metal, it went from 0.8 to 1.9 N/m with the mesh and the thickness.", "The cut breaks 17.2 Ca–In (3.52 Å) and 2.9 Ca–O (2.39 Å) bonds per nm², for the two new faces together.", "The slab's two sides differ, so its energy and stress are their means, and any pair of numbers is in the order of the terminations.", "The slab is bare and stoichiometric. A learned potential (PET-OMat) chose its cut and starting positions, from which r²SCAN relaxed it, with its middle held. A reconstruction may have been missed, and no other thickness was tried.", "The remaining notes are on the crystal's structure and ground state.", "r²SCAN can give a metal moments that are too large, or that the real one lacks, and can choose the wrong order."], "structure": {"cell": {"a": 9.946}, "sites": [["Ca", "24e", 0.2406, 0, 0], ["In", "8c", 0.25, 0.25, 0.25], ["O", "4a", 0, 0, 0]], "relaxed_in": "r²SCAN", "starting_structure": "a calculated one from the Alexandria database", "slab": {"atoms": 27, "thickness_A": 10.5, "surface_cell": {"a": 7.03, "b": 9.95, "gamma": 90.0}}}, "values": {"mean_surface_energy_J_per_m2": 0.8, "work_function_eV": [2.8, 2.97], "mean_tensile_surface_stress_averaged_over_directions_N_per_m": 0.3, "outer_atoms_move_out_from_slab_middle_A": [{"Ca": -0.1}, {"Ca": 0.34, "In": -0.23, "O": -0.21}]}, "ground_state": {"method": "r²SCAN", "program": "dft", "energy_above_hull_meV_per_atom": 46, "magnetic_order": "ferromagnetic", "kind_of_order_is_decided_in_this_method": false}, "notes_on_the_results": {"notes": ["Another cut of this face gives 0.72 J/m², as the mean of its two sides.", "Another cut of this face gives 0.86 J/m²."]}, "run_times": {"this_property": ["The learned potential PET-OMat, first guess at the structure, which DFT may not use (9 atoms): 11 s on 4 vCPUs (AMD EPYC).", "The learned potential PET-OMat, screening and relaxations of candidate slabs, 3 runs (at most 96 atoms): from 31 s (1 face) to 2.0 min (7 faces) on 16 vCPUs, summing to 3.6 min.", "r²SCAN relaxation in a fixed cell, 6 runs (spin-polarised, cell with vacuum): from 46 s (18 atoms, 36 k-points, 5 steps) to 6.2 min (27 atoms, 24 k-points, 5 steps) on 16 vCPUs (AMD EPYC), summing to 15 min.", "r²SCAN single point, 8 runs (spin-polarised): from 29 s (18 atoms, 64 k-points, cell with vacuum) to 4.3 min (27 atoms, 64 k-points, cell with vacuum) on 16 vCPUs (AMD EPYC), summing to 17 min.", "Together these used 9.4 vCPU-hours.", "These runs were for 5 cuts of its faces together."]}}